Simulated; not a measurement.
{"formula": "Sc3Pd12Sn", "space_group": "P4/mmm", "property": "optical response and colour of a metal", "method": {"name": "r²SCAN", "program": "dft", "known_error": "In our tests on 21 metals, its reflectance near 633 nm missed the measured one by 4 percentage points in the median, but by 19 to 28 in copper, TiN and AuAl₂, and in an earlier test by 38 in VN."}, "notes": ["The spectrum is that of independent particles, without local fields or spin–orbit coupling. The free electrons' damping isn't calculated, but taken as 0.1 eV. The transitions between bands are smeared by 0.1 eV, and their lifetimes, which would smooth peaks and dips, are left out.", "A reflectance is a flat surface's at normal incidence, and the colour is that of its mirror reflection in daylight. They and ε are means over polarisations. The film is free-standing and has that mean ε, and the sunlight is AM1.5G. The sphere is far smaller than the wavelength, and a value for a range is a mean over photon energy.", "The lowest plasmon is taken as the first energy at which ε₁ rises through zero with an ε₂ under 2, or under 5 if that zero is sharp. The strongest peak of energy loss can lie far higher. Over 8 eV ε₁ often grazes zero, so the plasmon can be many eV wide, and another zero could have counted. Its energy hasn't been tested against measurement."], "structure": {"cell": {"a": 3.985, "c": 15.897}, "sites": [["Sc", "1a", 0, 0, 0], ["Sc", "2g", 0, 0, 0.2486], ["Pd", "1c", 0.5, 0.5, 0], ["Pd", "1d", 0.5, 0.5, 0.5], ["Pd", "2h", 0.5, 0.5, 0.25], ["Pd", "4i", 0, 0.5, 0.1246], ["Pd", "4i", 0, 0.5, 0.3742], ["Sn", "1b", 0, 0, 0.5]], "relaxed_in": "r²SCAN", "starting_structure": "a calculated one from the Alexandria database"}, "values": {"unscreened_plasma_energy_of_free_electrons_eV": 3.57, "least_unscreened_plasma_energy_over_polarisations_eV": 3.08, "polarisation_of_plasmon_and_onset": "across c", "lowest_plasmon_eV": 8.96, "interband_onset_eV": null, "reflectance_percent": {"450 nm": 67, "550 nm": 58, "633 nm": 52, "650 nm": 52}, "permittivity_at_633_nm": {"ε1": 12, "ε2": 24}, "interband_ε2": {"0.5 eV": 47, "0.75 eV": 33, "1 eV": 16, "1.25 eV": 19, "1.5 eV": 25, "2 eV": 25, "3 eV": 13, "5 eV": 7.2}, "colour_CIELAB": {"L*": 81, "a*": -2, "b*": -7, "C*": 8}, "sunlight_absorbed_by_an_opaque_piece_percent": 43, "daylight_through_a_10_nm_film_percent": 13, "width_of_hyperbolic_range_eV": 0.0, "absorption_of_a_small_sphere_in_water_um2_per_um3": {"400 to 700 nm": 10, "700 to 1350 nm": 4.7}, "mean_interband_ε2_from_800_to_2500_nm": 26}, "ground_state": {"method": "r²SCAN", "program": "dft", "energy_above_hull_meV_per_atom": 0, "magnetic_order": "none"}, "notes_on_the_results": {"notes": ["The free electrons' plasma energy is 3.57 eV (3.8 across c and 3.1 along c). The plasmon is given for light polarised across c, where the crystal conducts best. That polarisation's ε₁ first rises through zero at 0.91 eV, but with an ε₂ of 17 that is too damped to count as a plasmon. The lowest zero that is sharp, or has little loss, is the plasmon at 8.96 eV.", "Up to 8 eV, the mean ε₂ of the transitions between bands has local peaks of 35 at 2.4 eV and 14 at 4.0 eV. For light polarised across c, the ε₂ of the transitions between bands is already over 1 at 0.3 eV, the lowest energy that is looked at, so no onset is given. A clear window, in which it stays under 1 just above the plasmon, is looked for only where the plasmon lies under 5 eV.", "Between 0.5 and 5 eV, a small sphere of it in water absorbs with its most prominent peak at 3.40 eV, where its cross-section for each volume is 36 μm² per μm³ and ε is −2.3 + 9.6i. By 5 eV that cross-section has risen further, to 75. The sphere's plasmon needs ε₁ near −3.5 and a small ε₂.", "From 0.92 eV to 1.08 eV, ε₁ is negative for one polarisation and positive for another, and that is the widest of several such stretches. But to count as hyperbolic it has to be larger in size than ε₂ in both, and no such range is 0.05 eV wide. Within that stretch it comes nearest at 1.00 eV, where ε is 6.6 + 17i across c and −7.4 + 18i along c."]}, "run_times": {"this_property": ["r²SCAN single point with independent-particle optics (16 atoms, 256 k-points, 128-point k-mesh for the optics, 284 bands, k·p interpolation between the k-points): 5.8 min on 4 vCPUs (Intel Xeon)."]}}